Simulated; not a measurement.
{"formula": "PbBi2Nb2O9", "space_group": "Cmc2_1", "property": "electric field gradients and quadrupole couplings", "method": {"name": "r²SCAN", "program": "dft", "known_error": "In our tests on 74 crystals, 83 quadrupole couplings of various elements lay typically 10% from the measured ones, and within 25% four times in five, though small ones can be far off."}, "notes": ["The gradients are for atoms at rest. Vzz is the tensor's principal value of largest size. A coupling is the size of eQVzz/h, for the isotope's tabulated quadrupole moment Q (Stone, IAEA, INDC(NDS)-0833, 2021, and for Bi arXiv:2503.19488). A site's number counts its element's sites in the structure's order. The gradients are calculated with harder PAW data than usual, which can change the gradients at elements other than Bi by about a tenth.", "Spin–orbit coupling is left out, which can move the gradients at and beside Pb and Bi. In our tests it moved some heavy elements' by next to nothing, and Bi's in Bi₂Se₃ by over half."], "caution": "Some of these results are doubtful; see the notes after them.", "structure": {"cell": {"a": 24.987, "b": 5.599, "c": 5.64}, "sites": [["Pb", "4a", 0, 0.2457, 0], ["Bi", "8b", 0.2001, 0.2788, 0.062], ["Nb", "8b", 0.0848, 0.2496, 0.4782], ["O", "4a", 0, 0.2095, 0.4309], ["O", "8b", 0.071, 0.4879, 0.7079], ["O", "8b", 0.0858, 0.0204, 0.1792], ["O", "8b", 0.158, 0.3081, 0.4372], ["O", "8b", 0.2498, 0.0199, 0.2608]], "relaxed_in": "r²SCAN", "starting_structure": "a calculated one from the Materials Project"}, "values": {"sites": {"Pb": {"Vzz_1e21_V_per_m2": -14.9, "asymmetry": 0.75}, "Bi": {"Vzz_1e21_V_per_m2": -50.6, "asymmetry": 0.43, "Vzz_axis": "at 22° to its shortest bond (to O)", "isotope": "209Bi", "quadrupole_coupling_size_MHz": 516, "highest_NQR_line_MHz": 84.8}, "Nb": {"Vzz_1e21_V_per_m2": 5.47, "asymmetry": 0.69, "isotope": "93Nb", "quadrupole_coupling_size_MHz": 42.3, "highest_NQR_line_MHz": 6.78}, "O1": {"Vzz_1e21_V_per_m2": 2.01, "asymmetry": 0.83, "isotope": "17O", "quadrupole_coupling_size_MHz": 1.25, "highest_NQR_line_MHz": 0.339}, "O2": {"Vzz_1e21_V_per_m2": -1.71, "asymmetry": 0.78, "isotope": "17O", "quadrupole_coupling_size_MHz": 1.06, "highest_NQR_line_MHz": 0.291}, "O3": {"Vzz_1e21_V_per_m2": 1.29, "asymmetry": 0.92, "isotope": "17O", "quadrupole_coupling_size_MHz": 0.799, "highest_NQR_line_MHz": 0.214}, "O4": {"Vzz_1e21_V_per_m2": 2.37, "asymmetry": 0.52, "isotope": "17O", "quadrupole_coupling_size_MHz": 1.47, "highest_NQR_line_MHz": 0.42}, "O5": {"Vzz_1e21_V_per_m2": -4.63, "asymmetry": 0.92, "isotope": "17O", "quadrupole_coupling_size_MHz": 2.87, "highest_NQR_line_MHz": 0.769}}}, "ground_state": {"method": "r²SCAN", "program": "dft", "energy_above_hull_meV_per_atom": 0, "magnetic_order": "none"}, "notes_on_the_results": {"notes": ["By Löwdin's projections, Bi's p orbital along the axis of Vzz holds 0.62 electrons, and the two across it 0.50 each on average. These counts move charge from anions to cations, so they compare only between sites with like neighbours, and to about 0.03 electron. In our tests an imbalance of under 0.2 electron followed the gradient poorly.", "Where the asymmetry is near 1, Vzz's sign and axis say little.", "The remaining notes are on the crystal's structure and ground state.", "Without spin–orbit coupling, a wide gap in r²SCAN of an oxide of Bi is typically within about 10% of the measured edge of absorption."]}, "run_times": {"this_property": ["r²SCAN single point with electric field gradients (28 atoms, 100 k-points, 800 eV cutoff): 49 s on 16 vCPUs (AMD EPYC).", "r²SCAN single point (28 atoms, 100 k-points): 31 s on 16 vCPUs (AMD EPYC).", "Together these used 21 vCPU-minutes."]}}